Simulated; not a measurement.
{"formula": "Sr2MgP2", "space_group": "Ibam", "property": "Bader charges", "method": {"name": "r²SCAN+rVV10, with Bader's analysis of the density", "program": "our DFT code", "known_error": "In our tests on over 100 crystals, our DFT code's and VASP's mean charges of an element differed by 0.01 e in the median, and by about 0.3 e at most, in perchlorates, where our DFT code's match a calculation with all the electrons."}, "notes": ["A Bader charge is not an oxidation state: in a salt it's usually smaller, and in an alloy it also counts how the atoms share the space.", "Our own script averages the atoms' charges, and gives any maximum of the density on a bond between two like atoms of a non-metal or metalloid to those atoms.", "The remaining notes are on the crystal's structure and ground state.", "The gap in r²SCAN+rVV10 is typically 20 to 30% too narrow, by our tests."], "values": {"mean_charges_e": {"Sr": 1.42, "Mg": 1.58, "P": -2.21}, "mean_basin_volumes_Å3": {"Sr": 20.7, "Mg": 6.2, "P": 42.0}}, "structure": {"cell": {"a": 6.847, "b": 12.325, "c": 6.242}, "sites": [["Sr", "8j", 0.1688, 0.3562, 0], ["Mg", "4a", 0, 0, 0.25], ["P", "8j", 0.2223, 0.1111, 0]], "relaxed_in": "r²SCAN+rVV10", "starting_structure": "a calculated one from the Alexandria database"}, "ground_state": {"method": "r²SCAN+rVV10", "program": "our DFT code", "energy_above_hull_meV_per_atom": 25, "magnetic_order": "none"}, "notes_on_the_results": {"notes": ["The remaining notes are on the crystal's structure and ground state.", "The crystal lies 25 meV per atom above another structure of this formula, one from OQMD in space group Cmc2_1."]}, "run_times": {"this_property": ["Our DFT code, r²SCAN+rVV10 single point with Bader charges (10 atoms, 147 k-points): 25 s on 4 vCPUs (AMD EPYC)."]}}